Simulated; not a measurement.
{"title": "H₂O breaking the Si–N back bond of (*N)₂Si(OH)₂, with a neighbouring group of the surface as the proton's relay, on amorphous Si₃N₄ with 4.3 NH₂ and 4.3 NH per nm² (after 1 H₂O), at site 3", "sort": "cleavage of a back bond", "process": "chemical etching, by neutral molecules or atoms in a vacuum, with no ions, light or solvent", "equation": "(*N)₂Si(OH)₂ + H₂O(g) → (*N)Si(OH)₃ + *NH", "notation": "A star marks an atom that is bound to the rest of the solid, a dot a dangling bond, and (g) one molecule or atom in the gas.", "surface": "amorphous Si₃N₄ with 4.3 NH₂ and 4.3 NH per nm². On the reacting Si atom, OH took the place of NH₂. The surface had already been through (*N)₃Si(OH) + H₂O(g) → (*N)₂Si(OH)₂ + *NH. Each earlier step gave the lowest such product that a search found, whatever its barrier. The values are those of this slab's site 3 alone, and a glass's other sites can differ widely, even with the same formula.", "molecules": ["H₂O, water"], "series": [{"series": "A molecule breaks one of a surface atom's bonds (the etchant: H₂O; the surface: amorphous Si₃N₄ with 4.3 NH₂ and 4.3 NH per nm²; the site: 3; the bond: to *N (a back bond); the atom's end groups: (OH)₂; the atom's bonds to the solid: 2; the earlier steps: 1 × H₂O)", "what_changes": "the proton's relay", "here": "a group of the surface"}, {"series": "A molecule breaks one of a surface atom's bonds (the etchant: H₂O; the proton's relay: a group of the surface; the atom's end groups: (OH)₂; the atom's bonds to the solid: 2; the earlier steps: 1 × H₂O; the kind of bond: one to the solid)", "what_changes": "the surface and its site, and where an atom has unlike bonds the one that breaks", "here": "amorphous Si₃N₄ with 4.3 NH₂ and 4.3 NH per nm²; site 3; (*N)₂Si(OH)₂; bond to *N (a back bond)"}, {"series": "A molecule breaks one of a surface atom's bonds (the etchant: H₂O; the proton's relay: a group of the surface; the surface: amorphous Si₃N₄ with 4.3 NH₂ and 4.3 NH per nm²; the site: 3; the atom's end groups at first: (OH); the kind of bond: one to the solid; the earlier steps' gas: H₂O)", "what_changes": "the number of earlier steps on that atom", "here": "1, (*N)₂Si(OH)₂, bond to *N (a back bond)"}], "method": {"slab": "The slab was cut from a glass that learned NEP potentials quenched from the melt, and that r²SCAN+rVV10 relaxed to zero stress. Its lower part is held, and the cut bonds there are capped with H. The learned PET-MAD-S 1.6 annealed both the glass and the slab's top, and r²SCAN+rVV10 then chose among several forms. For this record DFT relaxed all but the 39 held atoms of the slab's 107 (Si₃₁N₄₅H₂₉O₂), in a periodic cell of 10.73 by 10.87 Å at 87° (1.16 nm²) that is 22.5 Å high. The cell's sides and the held atoms' places were set beforehand, with our DFT code, another plane-wave PAW code.", "dft": "Plane-wave PAW DFT in VASP 6.6.1, with a cutoff of 500 eV, the Γ point alone, Gaussian smearing of 0.01 eV and a dipole correction. Each gas is one molecule in a box, at the same cutoff. The PAW datasets are VASP's H_GW, N_GW_new, O_GW_new and Si, whose projectors are applied in real space on slabs. Structures were converged on r²SCAN+rVV10's own forces, to 0.03 eV/Å unless a doubt says otherwise, by our optimiser, in which a learned potential only chooses the next point. Each energy is then a single point from a fresh start, with its total moment held at a whole number. Where a closed shell on a slab had orbitals that polarise easily, or a narrow gap, a start with opposed moments was tried too, and a triplet if that won, if the gap was narrow or, in r²SCAN+rVV10, if one atom had filled and empty levels close together. A molecule with a small gap was tried at other total moments. Other methods began from r²SCAN+rVV10's moments, and on a slab kept an open shell's total. The lowest state is given, and that search can miss a lower one. The values in HSE06-D3(BJ), rev-vdW-DF2 and RPBE are such single points on r²SCAN+rVV10's structures, and not those methods' own minima or saddles. RPBE has no dispersion term, so can put a state that dispersion binds, as it does a large adsorbed molecule, far too high. Short launches in RPBE start each run, seed its spins, and print the charges of r²SCAN+rVV10's orbitals, which they then hold still. Their energies and forces, of which VASP can warn, aren't used. HSE06's exact exchange is on VASP's coarser grid (PRECFOCK = Fast), which by an estimate puts about 1% of such cases off by 0.02 to 0.05 eV, or over 10% of a small value.", "search": "Paths were searched with the potential PET-MAD (PET-MAD-S 1.6, learned from r²SCAN without spin), with D3(BJ) added. From 2 choices of reacting atoms it relaxed 287 poses with the bonds half made, tried to climb from 5 of them to saddles, and drove the bonds from 30 other starts, and found 11 paths, repeats included. 3 of the lowest paths were then tried in DFT. A path, or another reaction altogether, may exist. Beside those counts, a second search from 24 new starts, with another learned potential, offered DFT one further path. Paths were only sought at the bonds that have a relay nearby, but products at any of the site's like bonds. DFT also relaxed an adsorbed form that an earlier search had met on this surface, for this step or another. That gave the adsorbed complex.", "zero_point_terms": "They are harmonic, from the vibrations of 16 atoms at and around the reacting bonds, with all the others held. DFT's are from central differences of 0.03 Å, which soften the turning of an X–H, so that a free H₂'s or HF's reads up to about 200i cm⁻¹. "}, "known_errors": ["Where 17 saddles from the same search were set against experiments, mostly for small molecules on silicon and metals, r²SCAN+rVV10's energy from the gas was off by 0.38 eV on average (70% of their mean size), and too low in 16. Against seven measured activation energies of eliminations from silanes, halodisilanes and germanes in the gas, r²SCAN+rVV10 with zero-point terms was off by 0.18 eV on average (8%), and missed our mark on the changes between like reactions (0.28 eV off, or about 100% of their mean size). On those molecules ωB97M-V (7%) and CCSD(T) (5%) met our marks. The highest step of one atom's removal didn't predict the measured activation energies of eight whole etches of Si and SiO₂, and missed our mark. Three of those, all by halogens or their atoms, had a stage for which no path to a stable product was found, and the other five were off by 0.8 eV on average (about 80%). These checks, and any counts of repeated searches, are from calculations in our DFT code, another code. The quickest 26 of 28 steps that were searched afresh in both codes had the same sort of outcome, though in one a search found only a part of the path. Their r²SCAN+rVV10 barriers and other energies differed by a mean 0.018 eV (under 2%), and by at most 0.05 eV but for two reaction energies (0.13 and 0.28 eV), whose searches probably found different products. The other 2 weren't compared.", "In a random 44 steps with a whole barrier, a harder search from another seed moved that by a mean 0.04 eV (3%), and lowered no highest saddle by over 0.05 eV, but in two it found only a barrier 0.3 or 0.5 eV (5 or 48%) higher. Of eight with a partial or stray path, it lowered one by 1.05 eV (75% of those barriers' mean). Of 11 with no barrier, it gave a saddle in one. ", "Energies are electronic ones, extrapolated to no smearing, with no zero-point, thermal or entropy terms and no spin–orbit coupling. They hold for this slab and coverage, and the slab's size wasn't varied for this case.", "A surface that earlier steps prepared may not be in its lowest form. "], "doubts": ["This is one patch of 1.2 nm² of one glass, whose sites differ from each other and from other patches'. Its top has tetrahedra that share an edge, which may be unusually reactive."], "reacting_bonds": {"mechanism_searched": "The reacting Si atom gains OH, and the N atom from which it parts gains H. The proton goes by way of a neighbouring group of the surface, which takes it and gives up one of its own.", "where_the_product's_search_began": "by a relay", "bonds_to_form": ["Si63–O108", "N94–H109", "N66–H95"], "bonds_to_break": ["O108–H109", "N94–H95", "Si63–N66"]}, "outcome": "No path for this step was found, so the barrier is unknown. The search ended thus: “The path has a hump, beyond which no minimum was found.” The product is the lowest that a separate search with the potential found, relaxed by DFT. That was the first search's, and a lower one was then found.", "values": [{"quantity": "barrier", "definition": "No path was found.", "eV": null}, {"quantity": "adsorption energy", "definition": "The energy of the adsorbed complex less that of the reactants apart. It's negative where the gas binds, before it reacts. Only places near the reacting sites were searched.", "eV": {"r²SCAN+rVV10": -0.62, "HSE06-D3(BJ)": -0.57, "rev-vdW-DF2": -0.54, "RPBE": -0.14}, "agreement": "The slab's 3 methods with dispersion agree on the sign, and span 0.08 eV, or 13% of r²SCAN+rVV10's value. RPBE, without dispersion, has the same sign as r²SCAN+rVV10.", "zero_point_term_to_add_eV": {"r²SCAN+rVV10": 0.1}}, {"quantity": "reaction energy", "definition": "The energy of the surface after the step less that of the reactants apart. It's negative where the step releases energy.", "eV": {"r²SCAN+rVV10": -0.05, "HSE06-D3(BJ)": 0.01, "rev-vdW-DF2": 0.15, "RPBE": 0.81}, "agreement": "The slab's 3 methods with dispersion disagree on the sign, and span 0.20 eV. RPBE, without dispersion, has the opposite sign to r²SCAN+rVV10.", "zero_point_term_to_add_eV": {"r²SCAN+rVV10": 0.15}}, {"quantity": "reaction energy to the lowest product found", "definition": "The same equation's energy, to the lowest product found, which another step's search on this surface had reached, and DFT relaxed again here. No path to that product was calculated. This case's series take this value. In it N45 is bonded to H109, Si40 and Si42; Si63 is bonded to O108, O103, O105 and N66; O108 is bonded to H110 and Si63; H109 is bonded to N45.", "eV": {"r²SCAN+rVV10": -1.3, "HSE06-D3(BJ)": -1.15, "rev-vdW-DF2": -1.15, "RPBE": -0.86}, "agreement": "The slab's 3 methods with dispersion agree on the sign, and span 0.15 eV, or 12% of r²SCAN+rVV10's value. RPBE, without dispersion, has the same sign as r²SCAN+rVV10."}], "states": {"about": "All of these are r²SCAN+rVV10's, unless a key names another method. An atom's number is its place in the cell, and a bonded neighbour is any atom within about 1.3 times the sum of the covalent radii, which at a saddle can be a mere contact. Energies count from the surface before the step, with any arriving gas far away. Stiff vibrations are the harmonic ones above 1300 cm⁻¹, of the atoms around the reacting bonds alone. A slab's gap and edges are those of the whole thin slab at its k-points, surface states and underside included, so they aren't the material's own. Where a molecule has no bound empty level, its LUMO is a state of its box. The dipole is the whole cell's, and is positive where its positive end is on top. Bader's charges are from VASP's smooth valence density, in basins that critic2 found, and in tests lay up to 0.23 e from those of our DFT code (about 6% of Si's, and 10% of H's). ", "in_order": [{"state": "the surface before the step", "is": "a minimum", "lengths_Å": {"N66–H95": 3.25, "N94–H95": 1.01, "Si63–N66": 1.75}, "stiff_vibrations_per_cm": [1563, 3530, 3624, 3770, 3786], "bonded_neighbours_Å": {"Si63": "O105 1.63, O103 1.66, N66 1.75, N45 1.79", "N66": "Si63 1.75, Si71 1.76, Si51 1.76", "N94": "H96 1.01, H95 1.01, Si62 1.72", "H95": "N94 1.01"}, "bader_charges_e": {"Si63": 3.14, "N66": -2.32, "N94": -1.67, "H95": 0.48}, "gap_eV": {"r²SCAN+rVV10": 3.94, "HSE06-D3(BJ)": 4.63}, "band_edges_from_the_vacuum_eV": {"r²SCAN+rVV10": {"highest_filled": -4.95, "lowest_empty": -1.01}, "HSE06-D3(BJ)": {"highest_filled": -5.6, "lowest_empty": -0.97}}, "dipole_e_Å": 0.18}, {"state": "the arriving gas", "is": "a molecule of H₂O", "lengths_Å": {"O108–H109": 0.96}, "stiff_vibrations_per_cm": [1629, 3778, 3882], "bonded_neighbours_Å": {"O108": "H109 0.96, H110 0.96", "H109": "O108 0.96"}, "bader_charges_e": {"O108": -1.25, "H109": 0.62}, "homo_lumo_gap_eV": {"r²SCAN+rVV10": 7.19, "HSE06-D3(BJ)": 7.95}}, {"state": "the adsorbed complex", "is": "a minimum off the path, the lowest that was found with the gas whole, which may lie at another site", "energy_eV": -0.62, "lengths_Å": {"O108–H109": 0.96, "H110–N67": 2.01, "O108–H104": 1.93}, "stiff_vibrations_per_cm": [1568, 1626, 3395, 3522, 3587, 3610, 3760, 3829], "bonded_neighbours_Å": {"N67": "H88 1.01, Si60 1.73, Si52 1.76", "H104": "O103 0.97", "O108": "H109 0.96, H110 0.98", "H109": "O108 0.96", "H110": "O108 0.98"}, "bader_charges_e": {"N67": -2.01, "H104": 0.68, "O108": -1.28, "H109": 0.63, "H110": 0.63, "sum over the atoms from the gas": -0.02}, "gap_eV": {"r²SCAN+rVV10": 4.04, "HSE06-D3(BJ)": 4.7}, "dipole_e_Å": 0.22}, {"state": "the surface after the step", "is": "a minimum", "energy_eV": -0.05, "lengths_Å": {"Si63–O108": 1.67, "N94–H109": 1.01, "N66–H95": 1.03, "O108–H109": 2.48, "N94–H95": 3.41, "Si63–N66": 2.86}, "stiff_vibrations_per_cm": [1512, 3223, 3336, 3351, 3434, 3618, 3789], "bonded_neighbours_Å": {"Si63": "O105 1.62, O103 1.63, O108 1.67, N45 1.80", "N66": "H95 1.03, Si71 1.73, Si51 1.73", "N94": "H109 1.01, H96 1.01, Si62 1.70", "H95": "N66 1.03", "O108": "H110 0.96, Si63 1.67", "H109": "N94 1.01"}, "bader_charges_e": {"Si63": 3.17, "N66": -2.02, "N94": -1.72, "H95": 0.48, "O108": -1.44, "H109": 0.45, "sum over the atoms from the gas": -0.36}, "gap_eV": {"r²SCAN+rVV10": 4.22, "HSE06-D3(BJ)": 5.01}, "band_edges_from_the_vacuum_eV": {"r²SCAN+rVV10": {"highest_filled": -5.29, "lowest_empty": -1.06}, "HSE06-D3(BJ)": {"highest_filled": -5.93, "lowest_empty": -0.92}}, "dipole_e_Å": -0.02}]}, "structures": {"about": "Positions in Å of the reacting groups and the atoms that hold them, with the vacuum along +z. The minima and saddles are r²SCAN+rVV10's. The slab is periodic in its plane, so two bonded atoms may be printed a cell apart.", "the surface before the step": "N45 2.40 5.38 11.43; Si51 3.69 2.46 11.62; Si62 6.43 1.75 12.55; Si63 2.26 4.52 12.99; N66 2.37 2.80 12.73; Si71 1.30 1.51 13.24; N94 6.17 2.79 13.89; H95 5.24 2.90 14.25; H96 6.75 3.59 14.08; O103 3.58 4.93 13.91; O105 1.05 5.01 13.97", "the surface after the step": "N45 2.52 5.48 11.63; Si51 3.70 2.40 11.58; Si62 6.44 1.68 12.55; Si63 2.45 5.28 13.41; N66 2.37 2.52 12.67; Si71 1.26 1.34 13.27; N94 6.24 2.74 13.86; H95 2.84 2.79 13.55; H96 7.09 3.06 14.32; O103 2.76 6.64 14.27; O105 1.01 4.74 13.92; O108 3.66 4.34 14.04; H109 5.43 2.64 14.45; H110 4.24 4.90 14.57"}, "run_times": ["relaxations with the learned potential PET-MAD and D3(BJ), 2 runs (104 to 107 atoms): 175 to 545 s each on 8 vCPUs (AMD EPYC).", "r²SCAN+rVV10 relaxation in VASP, with the learned potential PET-MAD choosing the steps, 2 runs (104 atoms): 338 to 339 s each on 16 vCPUs (AMD EPYC).", "r²SCAN+rVV10 single point in VASP, after a rough start in RPBE, 18 runs (104 to 110 atoms): 160 to 345 s each on 32 vCPUs (AMD EPYC, Intel Xeon).", "search for the lowest product with the learned potential PET-MAD and D3(BJ), 3 runs (107 to 110 atoms): 457 to 845 s each on 16 vCPUs (AMD EPYC, Intel Xeon).", "r²SCAN+rVV10 relaxation in VASP, with the learned potential PET-MAD choosing the steps, 16 runs (104 to 110 atoms): 98 to 460 s each on 32 vCPUs (AMD EPYC, Intel Xeon).", "r²SCAN+rVV10 relaxation of a molecule in VASP, with the learned potential PET-MAD choosing the steps (3 atoms): 79 s on 8 vCPUs (AMD EPYC).", "r²SCAN+rVV10 single point of a molecule in VASP, after a rough start in RPBE (3 atoms): 91 s on 8 vCPUs (AMD EPYC).", "search for the step's paths with the learned potential PET-MAD and D3(BJ), 2 runs (110 atoms): 3,248 to 7,204 s each on 16 vCPUs (AMD EPYC).", "starts for a second search with the learned potential PET-MAD and D3(BJ), 2 runs (110 atoms): 391 to 646 s each on 8 vCPUs (AMD EPYC, Intel Xeon).", "searches for saddles and their ends with a learned potential, and not DFT, 2 runs (110 atoms): 39 to 120 s each on one shared H100.", "single points on a second search's paths with the learned potential PET-MAD and D3(BJ), 2 runs (110 atoms): 52 to 89 s each on 4 vCPUs (AMD EPYC, Intel Xeon).", "r²SCAN+rVV10 search for saddles and their ends in VASP, with the learned potential PET-MAD choosing the steps, 2 runs (110 atoms): 20,904 to 25,271 s each on 32 vCPUs (AMD EPYC).", "rev-vdW-DF2 single point in VASP, after a rough start in RPBE, 4 runs (107 to 110 atoms): 101 to 186 s each on 16 vCPUs (AMD EPYC, Intel Xeon).", "RPBE single point in VASP, after a rough start in RPBE, 4 runs (107 to 110 atoms): 100 to 165 s each on 16 vCPUs (AMD EPYC, Intel Xeon).", "HSE06-D3(BJ) single point in VASP, after a rough start in RPBE, 4 runs (107 to 110 atoms): 154 to 360 s each on 32 vCPUs (AMD EPYC).", "rev-vdW-DF2 single point of a molecule in VASP, after a rough start in RPBE (3 atoms): 38 s on 8 vCPUs (Intel Xeon).", "RPBE single point of a molecule in VASP, after a rough start in RPBE (3 atoms): 19 s on 8 vCPUs (Intel Xeon).", "HSE06-D3(BJ) single point of a molecule in VASP, after a rough start in RPBE (3 atoms): 25 s on 8 vCPUs (Intel Xeon).", "r²SCAN+rVV10 force constants by finite differences in VASP, 3 runs (107 to 110 atoms): 3,679 to 5,771 s each on 32 vCPUs (AMD EPYC).", "r²SCAN+rVV10 force constants by finite differences in VASP (3 atoms): 425 s on 8 vCPUs (Intel Xeon)."]}